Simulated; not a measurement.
{"formula": "YPtZnAl2", "space_group": "I4mm", "property": "plasma frequency and Fermi velocity", "method": {"name": "r²SCAN", "program": "The DFT code and BoltzTraP2 26.3.1", "known_error": "In our tests on 28 metals, its plasma frequencies missed the measured ones by 13% in the median and were mostly too high, most of all in the magnets Fe and FeSn, at 1.7 and 2.6 times the measured."}, "notes": ["BoltzTraP2 interpolated the bands from 210 irreducible k-points. The sums over the Fermi surface are at 300 K, without spin–orbit coupling. The plasma frequency is Drude's, unscreened. All electrons are taken to have one mean free path λ, which isn't calculated. Correlations that make electrons heavier are left out."], "values": {"plasma_frequency_eV": 5.37, "rms_fermi_velocity_1e5_m_per_s": 6.87, "resistivity_times_mean_free_path_1e-16_ohm_m2": 12.3, "lowest_plasma_frequency_eV": 4.86, "highest_plasma_frequency_eV": 5.61, "resistivity_times_mean_free_path_along_best_axis_1e-16_ohm_m2": 11.1, "resistivity_times_mean_free_path_along_worst_axis_1e-16_ohm_m2": 15.7}, "structure": {"cell": {"a": 4.116, "c": 10.894}, "sites": [["Y", "2a", 0, 0, 0], ["Pt", "2a", 0, 0, 0.374], ["Zn", "2a", 0, 0, 0.6022], ["Al", "4b", 0, 0.5, 0.2463]], "relaxed_in": "r²SCAN", "starting_structure": "a calculated one from the Open Quantum Materials Database"}, "ground_state": {"method": "r²SCAN", "program": "dft", "energy_above_hull_meV_per_atom": 58, "magnetic_order": "none"}, "notes_on_the_results": {"notes": ["The plasma frequency is 5.61 eV in the ab plane and 4.86 along c, with a root mean square of 5.37. On their own k-mesh, these sums have 0.43 states per eV and atom at the Fermi level.", "The resistivity times λ is 11.1 × 10⁻¹⁶ Ω m² in the ab plane and 15.7 along c, with a harmonic mean of 12.3."]}, "run_times": {"this_property": ["r²SCAN single point with band energies, 3 runs (5 atoms, 512 k-points): from 10 s (bands at 89 k-points) to 24 s (bands at 320 k-points) on 4 vCPUs (AMD EPYC), summing to 52 s.", "BoltzTraP2, band interpolation and Boltzmann transport, 2 runs (5 atoms, 4 bands): 6 s (89 irreducible k-points) and 7 s (210 irreducible k-points) on 4 vCPUs (AMD EPYC).", "Together these used 4.3 vCPU-minutes."]}}